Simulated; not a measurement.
{"formula": "BaW2TeO9", "space_group": "P2_1", "property": "surface energy and band edges", "of": {"face": "(0 0 1)", "termination": "Ba, with O at 0.19 Å beneath it as cut"}, "method": {"name": "r²SCAN on a slab, with HSE06 for the band edges that are marked so", "program": "dft", "known_error": "In our tests on ten faces, ionisation energies were on average 0.4 eV off in HSE06 and 0.8 in r²SCAN, and up to 1.1 and 1.7 too low (MgO), and seven faces' affinities 0.3 and 0.4 eV off on average, and up to 0.9 and 1.2; the surface energy is untested."}, "notes": ["The cut breaks 24.3 Ba–O (2.72 to 3.22 Å) bonds per nm², for the two new faces together.", "The slab is bare and stoichiometric. A learned potential (PET-OMat) chose its cut and starting positions, from which r²SCAN relaxed it, with its middle held. A reconstruction may have been missed.", "The values leave out spin–orbit coupling.", "The remaining notes are on the crystal's structure and ground state.", "A real form can lie above another if it is made at high pressure or temperature. DFT can also misrank two forms, as r²SCAN puts rutile above anatase, and hcp Co above bcc.", "In a wide-gap oxide of Ti, V, Nb, Ta, Mo or W, the gap in r²SCAN is typically 0 to 15% below the measured edge of absorption, by our tests."], "caution": "The crystal's structure or ground state is in some doubt; see the notes after the results.", "values": {"surface_energy_J_per_m2": 0.52, "ionisation_energy_eV": 5.87, "electron_affinity_eV": 2.19, "ionisation_energy_hse06_eV": 6.52, "electron_affinity_hse06_eV": 1.89, "gap_at_face_eV": 3.68, "tensile_surface_stress_averaged_over_directions_N_per_m": 0.3, "outer_atoms_move_out_from_slab_middle_A": {"Ba": -0.41}}, "structure": {"cell": {"a": 5.518, "b": 7.471, "c": 8.914, "beta": 90.38}, "sites": [["Ba", "2a", 0.2339, 0, 0.4372], ["W", "2a", 0.2797, 0.5201, 0.2638], ["W", "2a", 0.2777, 0.6985, 0.8243], ["Te", "2a", 0.1231, 0.2588, 0.9134], ["O", "2a", 0.0117, 0.144, 0.7037], ["O", "2a", 0.0399, 0.4813, 0.8289], ["O", "2a", 0.0494, 0.3413, 0.1254], ["O", "2a", 0.2074, 0.6779, 0.0564], ["O", "2a", 0.2123, 0.7195, 0.6314], ["O", "2a", 0.2692, 0.3719, 0.416], ["O", "2a", 0.4668, 0.9047, 0.8562], ["O", "2a", 0.4826, 0.0463, 0.1712], ["O", "2a", 0.478, 0.6844, 0.3334]], "relaxed_in": "r²SCAN", "starting_structure": "a measured one from the Crystallography Open Database", "slab": {"atoms": 78, "thickness_A": 26.7, "surface_cell": {"a": 5.52, "b": 7.47, "gamma": 90.0}}}, "ground_state": {"method": "r²SCAN", "program": "dft", "energy_above_hull_meV_per_atom": 8, "magnetic_order": "none"}, "notes_on_the_results": {"notes": ["Another cut of this face gives 0.5 J/m².", "The remaining notes are on the crystal's structure and ground state.", "The crystal lies 8 meV per atom above another structure of this formula, in space group Pnma."]}, "run_times": {"this_property": ["The learned potential PET-OMat, first guess at the structure, which DFT may not use (26 atoms): 11 s on 4 vCPUs (AMD EPYC).", "The learned potential PET-OMat, screening and relaxations of candidate slabs, 4 runs: from 3.4 min (at most 200 atoms, 1 face) to 14 min (at most 128 atoms, 13 faces) on 16 vCPUs, summing to 25 min.", "r²SCAN relaxation in a fixed cell, 8 runs (cell with vacuum): from 26 s (52 atoms, 9 k-points, 7 steps) to 2.2 min (130 atoms, 6 k-points, 9 steps) on 16 vCPUs (AMD EPYC), summing to 7.7 min.", "r²SCAN single point, 8 runs (cell with vacuum): from 19 s (52 atoms, 9 k-points) to 64 s (130 atoms, 6 k-points) on 16 vCPUs (AMD EPYC), summing to 4.2 min.", "r²SCAN single point, 5 runs: from 22 s (26 atoms, 36 k-points) to 47 s (52 atoms, 6 k-points, cell with vacuum) on 4 vCPUs (AMD EPYC), summing to 2.8 min.", "r²SCAN single point with band energies, 3 runs (cell with vacuum): from 92 s (78 atoms, 12 k-points, bands at 22 k-points) to 3.2 min (130 atoms, 6 k-points, bands at 14 k-points) on 16 vCPUs (AMD EPYC), summing to 6.4 min.", "r²SCAN single point with band energies, 2 runs (26 atoms, bands at 1 k-point): 16 s (16 k-points) and 17 s (24 k-points) on 4 vCPUs (AMD EPYC).", "HSE06 single point with band energies (26 atoms, 16 k-points, bands at 5 k-points): 48 s on 16 vCPUs (AMD EPYC).", "HSE06 single point, 2 runs (52 atoms, 6 k-points, cell with vacuum): 78 to 98 s each on 16 vCPUs (AMD EPYC).", "Together these used 13 vCPU-hours.", "These runs were for 5 cuts of its faces together."]}}